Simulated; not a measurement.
{"formula": "CaCr2F12", "space_group": "P-1", "property": "Bader charges", "method": {"name": "r²SCAN+U+rVV10 (U = 1 eV on Cr), with Bader's analysis of the density", "program": "our DFT code", "known_error": "In our tests on over 100 crystals, our DFT code's and VASP's mean charges of an element differed by 0.01 e in the median, and by about 0.3 e at most, in perchlorates, where our DFT code's match a calculation with all the electrons."}, "notes": ["Sites are numbered by element in the order of the structure's list, and are given only where an element's atoms differ by 0.05 e or more.", "A Bader charge is not an oxidation state: in a salt it's usually smaller, and in an alloy it also counts how the atoms share the space.", "Our own script averages the atoms' charges, and gives any maximum of the density on a bond between two like atoms of a non-metal or metalloid to those atoms.", "The remaining notes are on the crystal's structure and ground state.", "In our tests on five chlorides and bromides, the gap in r²SCAN with a U was up to 1.5 eV too narrow. We have tested no fluoride, whose gap may be several eV too narrow.", "r²SCAN+U+rVV10 can choose the wrong magnetic order, or give one to a crystal that really has none."], "caution": "The crystal's structure or ground state is in some doubt; see the notes after the results.", "structure": {"cell": {"a": 4.861, "b": 5.341, "c": 8.671, "alpha": 74.8, "beta": 90.55, "gamma": 64.96}, "sites": [["Ca", "1a", 0, 0, 0], ["Cr", "2i", 0.2441, 0.5215, 0.7241], ["F", "2i", 0.0161, 0.2752, 0.1542], ["F", "2i", -0.0031, 0.7358, 0.549], ["F", "2i", 0.0424, 0.2988, 0.7719], ["F", "2i", 0.4161, 0.7449, 0.7138], ["F", "2i", 0.4871, 0.2878, 0.6303], ["F", "2i", 0.5042, 0.718, 0.0821]], "relaxed_in": "r²SCAN+U+rVV10 (U = 1 eV on Cr)", "starting_structure": "a calculated one from the Materials Project"}, "values": {"mean_charges_e": {"Ca": 1.72, "Cr": 2.49, "F": -0.56}, "charges_of_unlike_sites_e": {"F1": -0.65, "F2": -0.47, "F3": -0.62, "F4": -0.47, "F5": -0.46, "F6": -0.68}, "mean_basin_volumes_Å3": {"Ca": 11.9, "Cr": 5.8, "F": 14.3}}, "ground_state": {"method": "r²SCAN+U+rVV10", "program": "our DFT code", "energy_above_hull_meV_per_atom": 0, "magnetic_order": "ferromagnetic", "kind_of_order_is_decided_in_this_method": false}, "notes_on_the_results": {"notes": ["The remaining notes are on the crystal's structure and ground state.", "The magnetic order is undecided, since the lowest states are too close to rank with confidence."]}, "run_times": {"this_property": ["Our DFT code, r²SCAN+U+rVV10 single point with Bader charges (15 atoms, 224 k-points, spin-polarised): 60 s on 16 vCPUs (AMD EPYC)."]}}